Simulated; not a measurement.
{"formula": "NaCaMgFeSi4O12", "space_group": "C2", "property": "effective masses", "method": {"name": "r²SCAN+U without spin–orbit coupling or phonons, as the bare bands' conductivity masses, averaged over each edge's carriers at 300 K", "program": "The DFT code and BoltzTraP2 26.3.1"}, "notes": ["A carrier's mass is the harmonic mean over directions.", "The distance to the next band is the least at one k-point, among the states within 0.1 eV of the edge.", "The moments are held in their order, which a real crystal may have lost at 300 K. Another order, even of nearly the same energy, can halve or double a heavy mass.", "Values are capped at 50 mₑ. A heavier mass is only rough, and the interpolation's noise can make it far too light.", "These masses can depend strongly on the U, and with the same U two codes differed by a quarter in one of our tests. Real carriers in such a crystal may hop as small polarons, which are left out.", "The remaining notes are on the crystal's structure and ground state.", "In our tests on oxides, the gap in r²SCAN with a U missed measured ones by 0.5 eV on average, and was about as often too wide as too narrow.", "r²SCAN+U can choose the wrong magnetic order, or give one to a crystal that really has none."], "caution": "Some of these results are doubtful; see the notes after them.", "values": {"electron_mass_mₑ": "over 50", "electron_masses_by_direction_mₑ": {"along c": "over 50", "along b": "over 50", "normal to the bc plane": "over 50"}, "electron_density_of_states_mass_mₑ": 29, "effective_density_of_conduction_states_at_300_K_per_cm3": 3.8e+21, "distance_to_the_next_conduction_band_of_its_spin_eV": 0.01, "hole_mass_mₑ": 4.1, "hole_masses_by_direction_mₑ": {"at 10° from [10−1]": 2.8, "along b": 3.9, "at 24° from [101]": 8.8}, "hole_density_of_states_mass_mₑ": 3.6, "effective_density_of_valence_states_at_300_K_per_cm3": 1.7e+20, "distance_to_the_next_valence_band_of_its_spin_eV": 0.02}, "structure": {"cell": {"a": 9.717, "b": 8.857, "c": 5.277, "beta": 106.75}, "sites": [["Na", "2a", 0, -0.0003, 0], ["Ca", "2b", 0, 0.601, 0.5], ["Mg", "2a", 0, 0.3911, 0], ["Fe", "2b", 0, 0.1984, 0.5], ["Si", "4c", 0.2112, 0.8909, 0.515], ["Si", "4c", 0.2117, 0.7075, 0.0199], ["O", "4c", 0.115, 0.2169, 0.882], ["O", "4c", 0.1152, 0.3836, 0.3974], ["O", "4c", 0.1382, 0.548, 0.9336], ["O", "4c", 0.1408, 0.0541, 0.4404], ["O", "4c", 0.1465, 0.7832, 0.2491], ["O", "4c", 0.1509, 0.8117, 0.7453]], "relaxed_in": "r²SCAN+U (U = 2.5 eV on Fe)", "starting_structure": "a calculated one from the Materials Project"}, "ground_state": {"method": "r²SCAN+U", "program": "dft", "energy_above_hull_meV_per_atom": 0, "magnetic_order": "antiferromagnetic"}, "notes_on_the_results": {"notes": ["Electrons: 110 mₑ along c, 1400 along b and 3800 normal to the bc plane, with a harmonic mean of 300. Their density-of-states mass, with all bands and valleys, is 28.5 mₑ. At the edge's own wavevector, the next band of its spin lies 0.08 eV higher. Among the states within 0.1 eV of the edge, that vertical distance falls to about 0.01 eV.", "The magnetic cell is twice as large as the crystal's primitive cell. That folds the bands, so the next band can be the same one, brought from another wavevector."], "on_the_method": {"known_error": "We have no test on magnets or on bands as narrow as its electrons' and holes', whose masses depend strongly on the functional and the U, and whose real carriers often hop as small polarons."}}, "run_times": {"this_property": ["r²SCAN+U single point with band energies, 6 runs (40 atoms, 90 k-points, spin-polarised): from 27 s (bands at 1 k-point) to 6.0 min (bands at 320 k-points) on 16 vCPUs (AMD EPYC), summing to 15 min.", "BoltzTraP2, band interpolation and Boltzmann transport (40 atoms, 18 bands, 236 irreducible k-points): 8 s on 4 vCPUs (AMD EPYC).", "Together these used 3.9 vCPU-hours."]}}